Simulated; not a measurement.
{"formula": "HfPdSi", "space_group": "P-62m", "property": "electric field gradients and quadrupole couplings", "method": {"name": "r²SCAN", "program": "our DFT code", "known_error": "In our tests on 74 crystals, 83 quadrupole couplings of various elements lay typically 10% from the measured ones, and within 25% four times in five, though small ones can be far off."}, "notes": ["The gradients are for atoms at rest. Vzz is the tensor's principal value of largest size. A coupling is the size of eQVzz/h, for the isotope's tabulated quadrupole moment Q (Stone, IAEA, INDC(NDS)-0833, 2021). A site's number counts its element's sites in the structure's order.", "Spin–orbit coupling is left out, which can move the gradients at and beside Hf. In our tests it moved some heavy elements' by next to nothing, and Bi's in Bi₂Se₃ by over half.", "The gradient at Pd is what is left of large parts that cancel. In our repeats of gradients over 0.3 × 10²¹ V/m² that passed our other checks, our DFT code's and VASP's sizes differed by over a quarter at 3 of 36 sites of Pd and 12 of 55 of Pt."], "caution": "Some of these results are doubtful; see the notes after them.", "structure": {"cell": {"a": 6.587, "c": 3.856}, "sites": [["Hf", "3f", 0.415, 0, 0], ["Pd", "3g", 0.7444, 0, 0.5], ["Si", "1a", 0, 0, 0], ["Si", "2d", "1/3", "2/3", 0.5]], "relaxed_in": "r²SCAN", "starting_structure": "a calculated one from the Open Quantum Materials Database"}, "values": {"sites": {"Hf": {"Vzz_1e21_V_per_m2": 0.51, "asymmetry": 0.89, "Vzz_axis": "at right angles to c", "isotope": "177Hf", "quadrupole_coupling_size_MHz": 41.6, "highest_NQR_line_MHz": 8.16}, "Pd": {"Vzz_1e21_V_per_m2": -2.75, "asymmetry": 0.99, "isotope": "105Pd", "quadrupole_coupling_size_MHz": 43.8, "highest_NQR_line_MHz": 11.6}, "Si1": {"Vzz_1e21_V_per_m2": 0.45, "asymmetry": 0.0}, "Si2": {"Vzz_1e21_V_per_m2": -1.4, "asymmetry": 0.0}}}, "ground_state": {"method": "r²SCAN", "program": "our DFT code", "energy_above_hull_meV_per_atom": 50, "magnetic_order": "none"}, "notes_on_the_results": {"notes": ["At Pd, Si1 and Si2, a coarser mesh of k-points may change the gradient by up to a quarter, or by 0.04 × 10²¹ V/m² where it is small.", "Where the asymmetry is near 1, Vzz's sign and axis say little.", "The remaining notes are on the crystal's structure and ground state.", "The crystal lies 50 meV per atom above another structure of this formula, a measured one (COD 1522279) in space group Pnma."]}, "run_times": {"this_property": ["Our DFT code, r²SCAN single point with electric field gradients (9 atoms, 3,549 k-points): 51 s on 16 vCPUs (Intel Xeon).", "Our DFT code, r²SCAN single point with electric field gradients (9 atoms, 1,700 k-points): 82 s on 4 vCPUs (Intel Xeon).", "Together these used 19 vCPU-minutes."]}}